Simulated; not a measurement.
{"formula": "BaPdBi3", "space_group": "Pmn2_1", "property": "optical response and colour of a metal", "method": {"name": "r²SCAN+rVV10", "program": "dft", "known_error": "In our tests on 21 metals, its reflectance near 633 nm missed the measured one by 4 percentage points in the median, but by 19 to 28 in copper, TiN and AuAl₂, and in an earlier test by 38 in VN."}, "notes": ["The spectrum is that of independent particles, without local fields or spin–orbit coupling. The free electrons' damping isn't calculated, but taken as 0.1 eV. The transitions between bands are smeared by 0.1 eV, and their lifetimes, which would smooth peaks and dips, are left out.", "A reflectance is a flat surface's at normal incidence, and the colour is that of its mirror reflection in daylight. They and ε are means over polarisations. The film is free-standing and has that mean ε, and the sunlight is AM1.5G. The sphere is far smaller than the wavelength, and a value for a range is a mean over photon energy.", "The lowest plasmon is taken as the first energy at which ε₁ rises through zero with an ε₂ under 2, or under 5 if that zero is sharp. The strongest peak of energy loss can lie far higher. Over 8 eV ε₁ often grazes zero, so the plasmon can be many eV wide, and another zero could have counted. Its energy hasn't been tested against measurement."], "values": {"unscreened_plasma_energy_of_free_electrons_eV": 3.55, "least_unscreened_plasma_energy_over_polarisations_eV": 3.35, "polarisation_of_plasmon_and_onset": "along c", "lowest_plasmon_eV": 10.21, "interband_onset_eV": null, "reflectance_percent": {"450 nm": 52, "550 nm": 54, "633 nm": 56, "650 nm": 56}, "permittivity_at_633_nm": {"ε1": -3.1, "ε2": 20}, "interband_ε2": {"0.5 eV": 55, "0.75 eV": 34, "1 eV": 35, "1.25 eV": 25, "1.5 eV": 23, "2 eV": 19, "3 eV": 11, "5 eV": 6.5}, "plasmonic_quality_−ε1/ε2_at_633_nm": 0.16, "colour_CIELAB": {"L*": 79, "a*": 2, "b*": 3, "C*": 3}, "sunlight_absorbed_by_an_opaque_piece_percent": 41, "daylight_through_a_10_nm_film_percent": 27, "width_of_hyperbolic_range_eV": 0.0, "absorption_of_a_small_sphere_in_water_um2_per_um3": {"400 to 700 nm": 18, "700 to 1350 nm": 6.0}, "mean_interband_ε2_from_800_to_2500_nm": 32}, "structure": {"cell": {"a": 7.095, "b": 6.495, "c": 6.658}, "sites": [["Ba", "2a", 0, 0.1582, 0], ["Pd", "2a", 0, 0.6108, 0.2592], ["Bi", "2a", 0, 0.9006, 0.5523], ["Bi", "4b", 0.2387, 0.3273, 0.4572]], "relaxed_in": "r²SCAN+rVV10", "starting_structure": "a calculated one from the Alexandria database"}, "ground_state": {"method": "r²SCAN+rVV10", "program": "dft", "energy_above_hull_meV_per_atom": 64, "magnetic_order": "none"}, "notes_on_the_results": {"notes": ["The free electrons' plasma energy is 3.55 eV (3.3 along a, 3.5 along b and 3.8 along c). The plasmon is given for light polarised along c, where the crystal conducts best. That polarisation's ε₁ first rises through zero at 2.44 eV, but with an ε₂ of 10 that is too damped to count as a plasmon. The lowest zero that is sharp, or has little loss, is the plasmon at 10.21 eV.", "For light polarised along c, the ε₂ of the transitions between bands is already over 1 at 0.3 eV, the lowest energy that is looked at, so no onset is given. A clear window, in which it stays under 1 just above the plasmon, is looked for only where the plasmon lies under 5 eV.", "At 633 nm, depending on the polarisation, it reflects 61% along a, 55% along b and 52% along c, a contrast of 9 points.", "The absorption of a small sphere of it in water has no strong, clear peak between 0.5 and 5 eV, but rises to 81 μm² per μm³ by 5 eV. The sphere's plasmon needs ε₁ near −3.5 and a small ε₂.", "From 2.45 eV to 3.43 eV, ε₁ is negative for one polarisation and positive for another, and that is the widest of several such stretches. But to count as hyperbolic it has to be larger in size than ε₂ in both, and no such range is 0.05 eV wide. Within that stretch it comes nearest at 3.08 eV, where ε is −4.6 + 8.5i along a, −4.1 + 12i along b and 1.9 + 11i along c."]}, "run_times": {"this_property": ["r²SCAN+rVV10 single point with independent-particle optics (10 atoms, 200 k-points, 100-point k-mesh for the optics, 177 bands, k·p interpolation between the k-points): 2.9 min on 4 vCPUs (AMD EPYC)."]}}